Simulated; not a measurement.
{"formula": "Tl2PbAuBr6", "space_group": "P-1", "property": "band gap", "method": {"name": "HSE06, without phonons or spin–orbit coupling, but for the values that name the coupling", "program": "dft", "known_error": "We have no test on such magnets, and in our tests on 44 magnetic insulators of 3d metals HSE06 missed the measured gap by 0.7 eV on average."}, "notes": ["Whether the gap is direct is judged in the zone of the magnetic cell, which is twice as large as the crystal's primitive cell and folds its bands.", "That is with the moments along c, and is only an estimate, since a magnet's band edges may be other states in the two methods.", "The remaining notes are on the crystal's structure and ground state.", "r²SCAN+rVV10 can choose the wrong magnetic order, or give one to a crystal that really has none."], "caution": "The crystal's structure or ground state is in some doubt; see the notes after the results.", "values": {"band_gap_eV": 0.79, "gap_type": "indirect", "least_direct_gap_eV": 0.97, "band_gap_with_spin_orbit_eV": 0.77, "sizes_of_the_largest_moments_within_atomic_spheres_μB": {"Au": 0.34}}, "structure": {"cell": {"a": 7.081, "b": 7.801, "c": 7.88, "alpha": 116.15, "beta": 116.41, "gamma": 92.61}, "sites": [["Tl", "2i", 0.2526, 0.7855, 0.5125], ["Pb", "1a", 0, 0, 0], ["Au", "1e", 0.5, 0.5, 0], ["Br", "2i", 0.2155, 0.1797, 0.4819], ["Br", "2i", 0.2235, 0.3812, 0.0739], ["Br", "2i", 0.3341, 0.7901, 0.9859]], "relaxed_in": "r²SCAN+rVV10", "starting_structure": "a calculated one from the Alexandria database"}, "ground_state": {"method": "r²SCAN+rVV10", "program": "dft", "energy_above_hull_meV_per_atom": 93, "band_gap_eV": 0.19, "band_gap_with_spin_orbit_eV": 0.17, "magnetic_order": "antiferromagnetic"}, "notes_on_the_results": {"notes": ["The gap with spin–orbit coupling is HSE06's, less the 0.02 eV that the coupling takes from the gap in r²SCAN+rVV10 on this structure.", "The coupling changes the ground state's gap by at most a third, and on average narrows its direct gaps by under a third of the least one, so the bands are taken not to be inverted by it.", "The remaining notes are on the crystal's structure and ground state.", "The crystal's relaxation began in space group P1 with 10 atoms in the primitive cell, and ended within 0.03 Å of the higher symmetry of space group P-1.", "Against the structure on which the magnetic orders were first compared, the lowest one's relaxation strains the crystal by up to 1.1% and shifts atoms by up to 0.07 Å."]}, "run_times": {"this_property": ["HSE06 single point with band energies, 3 runs (20 atoms, 12 k-points, spin-polarised): from 1.8 min (bands at 9 k-points) to 2.6 min (bands at 15 k-points) on 32 vCPUs (Intel Xeon), summing to 6.7 min."]}}